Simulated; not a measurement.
{"formula": "CuSbS2", "space_group": "Pnma", "property": "point defect", "of": {"defect": "interstitial Sb"}, "method": {"name": "r²SCAN+rVV10 supercell at one k-point, searched from several starting structures in PBEsol, corrected for its size, and set against HSE06's band edges", "program": "VASP 6.6.1, with our DFT code for the band edges and the permittivity, and pydefect 0.10.1 for the correction", "known_error": "This sort of defect wasn't checked systematically, but donors' levels deeper than 0.1 eV were 0.4 eV from measured ones on average, and anion vacancies' 0.6 eV; formation energies were 0.5 eV off for Schottky and Frenkel pairs, nearly all in halides, and a like calculation of neutral oxygen vacancies was 0.8 eV off."}, "notes": ["Charges from +3 to −1 were calculated, in a supercell of 64 atoms whose images lie 9.7 Å apart. There, at one mean-value k-point, away from Γ, VASP relaxed 20 defect structures with PBEsol, and then, with r²SCAN+rVV10, the best at each charge that the defect held. A relaxation stops, often at its first step in the second functional, once it is predicted to gain under 4 meV more in the first or 8 meV in the second, and that gain is counted. One that runs out of steps may have up to 50 meV left. The size correction (after Kumagai and Oba) uses a static permittivity of 15 to 38 by axis.", "Each charge's spin was chosen in PBEsol, at a k-point that splits degenerate levels, so a higher one may be the true one. Only its likeliest places were calculated, so a lower one may have been missed. Only the nearest neighbours are listed, so longer bonds may be left out.", "The remaining notes are on the crystal's structure and ground state.", "r²SCAN+rVV10 puts Cu's and Ag's filled d levels too high, so such a compound's gap is typically 0.6 to 1.1 eV too narrow, and can close."], "caution": "The crystal's structure or ground state is in some doubt; see the notes after the results.", "structure": {"cell": {"a": 6.045, "b": 3.772, "c": 14.41}, "sites": [["Cu", "4c", 0.2458, 0.25, 0.1736], ["Sb", "4c", 0.2738, 0.25, 0.9364], ["S", "4c", 0.1216, 0.25, 0.3224], ["S", "4c", 0.378, 0.25, 0.5986]], "relaxed_in": "r²SCAN+rVV10", "starting_structure": "a measured one from the Crystallography Open Database"}, "values": {"host_band_gap_eV": 1.62, "stable_charges": [3, 1, -1], "further_charges_may_be_stable": true, "transition_levels": [{"charges": "+3/+1", "above_valence_band_eV": 0.62, "below_conduction_band_eV": 1.0}, {"charges": "+1/-1", "above_valence_band_eV": 0.92, "below_conduction_band_eV": 0.69}], "formation_energy_with_fermi_level_at_valence_band_top_eV": {"+3": 0.49, "+2": 1.89, "+1": 1.73, "0": 2.69, "-1": 3.58}, "formation_energy_with_fermi_level_in_mid_gap_eV": 2.54, "growth_for_these_energies": {"favours_the_defect": "most", "chemical_potentials_from_elements_at_0_K_eV": {"Sb": 0.0}, "in_equilibrium_with": ["elemental Sb"]}, "capture_of_a_carrier": {"charge_before": -1, "captures": "hole", "zero_phonon_line_eV": 0.89, "relaxation_energy_eV": 0.21, "mean_phonon_energy_meV": 18, "huang_rhys_factor": 11.8, "classical_barrier_to_nonradiative_capture_eV": 0.56, "emission_peak_if_radiative_eV": 0.68, "emission_width_at_300_K_eV": 0.25}}, "ground_state": {"method": "r²SCAN+rVV10", "program": "our DFT code", "energy_above_hull_meV_per_atom": 2, "magnetic_order": "none"}, "notes_on_the_results": {"notes": ["Aligned by the mean electrostatic potential, HSE06's valence-band top lies 0.56 eV below r²SCAN+rVV10's, and its conduction-band bottom 0.08 eV above r²SCAN+rVV10's, whose gap is 0.98 eV with the supercell's settings. These values leave out spin–orbit coupling, which hardly changes the ground state's gap. Unless it is said below, a deep level stays put while those edges move, so its depth changes by that edge's shift.", "The level (+3/+1) takes more than one electron at once (negative U), and there the charge +2 lies 0.78 eV higher. The level (+1/−1) takes more than one electron at once, but there the charge 0 lies 0.03 eV higher, so near that a negative U isn't shown.", "At a charge of +3, it has 4 Cu at 2.67 to 3.01 Å and 6 S at 2.67 to 2.98 Å, and one Sb atom has moved 0.8 Å away from it. At a charge of +1, it has 3 S at 2.50 to 2.88 Å, 2 Cu at 2.79 to 2.85 Å and 1 Sb at 2.83 Å, and one S atom has moved 0.9 Å away from it. At a charge of −1, it has 3 S at 2.53 to 2.79 Å, 1 Sb at 2.81 Å and 1 Cu at 2.94 Å, and one Sb atom has moved 1.4 Å away from it.", "These energies put the crystal 2 meV per atom above its competing phases of other formulas, which is within the functional's error, so it is taken as level with them, which narrows the chemical potentials' range or fixes them.", "At a charge of −1 the defect can capture a hole from the valence-band top, which frees 0.89 eV. The atoms then move, by 3.7 amu^½ Å in mass-weighted distance, and give 0.21 eV to phonons, so the emission peaks at 0.68 eV. Of that relaxation, 0.04 eV is the correction for the cell's size, mostly for the ions' polarisation beyond it. The motion and its forces are only those within the cell. By the forces that set off that motion, the phonons' mean energy is 18 meV, and so the Huang–Rhys factor is 12. That makes the band 0.14 eV wide at half its height in the cold, and 0.25 eV at 300 K. The two states' parabolas cross 0.56 eV up, which is the classical barrier to capture without light. Any error in HSE06's gap passes into these energies. This capture is at the level (0/−1), 0.89 eV above the valence-band top and 0.73 eV below the conduction-band bottom. That isn't among the levels above, since the state at a charge of 0 misses being stable by 0.03 eV where it comes nearest. In that state, with one unpaired electron and 36% of the atoms' spin on one Sb and one S, it has 3 S at 2.51 to 2.78 Å, 1 Sb at 2.84 Å and 1 Cu at 2.89 Å, and one Sb atom has moved 1.3 Å away from it. Stiff modes rule the phonons' mean energy, so the Huang–Rhys factor is a lower bound. In our tests in GaN, this method's emission peaks were 0.15 to 0.9 eV too low.", "The search stops at a charge of +3, though the defect has more electrons to lose. So a level may be missing, and the formation energy too high where the Fermi level is low. Not every starting structure settled in the search for a distortion that traps an electron at a charge of +3, so a lower state at a charge of +2 may have been missed.", "The remaining notes are on the crystal's structure and ground state.", "Learned potentials relaxed some other structures of this formula and put them higher, and DFT didn't calculate them, so one may still be lower."]}, "run_times": {"this_property": ["Our DFT code, r²SCAN single point, 2 runs (16 atoms): 13 s (30 k-points) and 25 s (120 k-points) on 4 vCPUs (Intel Xeon).", "Our DFT code, r²SCAN single point with band energies (16 atoms, 30 k-points, bands at 56 k-points): 8 s on 16 vCPUs (AMD EPYC).", "Our DFT code, r²SCAN single point with band energies, 5 runs (16 atoms): from 12 s (30 k-points, bands at 15 k-points) to 23 s (30 k-points, bands at 29 k-points) on 4 vCPUs, summing to 89 s.", "Our DFT code, HSE06 single point with band energies (16 atoms, 64 k-points, bands at 4 k-points): 4.4 min on 16 vCPUs (AMD EPYC).", "Our DFT code, r²SCAN DFPT Γ-point phonons, permittivity and Born charges with their ground state (16 atoms, 80 k-points, further k-points of its own for the field's response): 1.9 min on 16 vCPUs (AMD EPYC).", "pydefect, finite-size charge corrections, 23 runs: 2 to 4 s each on 4 vCPUs (AMD EPYC), summing to 62 s.", "Its runs, timed or not, include those on the perfect crystal, and any on an element, but not those behind its hull of competing phases."]}}